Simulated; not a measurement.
{"formula": "Na2Ti2As2O", "space_group": "I4/mmm", "property": "relaxed structure and ground state", "method": {"name": "optB86b-vdW", "program": "VASP 6.6.1", "in_general": "The crystal is relaxed with density functional theory in VASP, a plane-wave PAW code, using optB86b-vdW, a nonlocal van der Waals functional, with spin. DFT starts from a learned potential's guess (PET-MAD or PET-OMat) where that lies near the starting structure, and from the starting structure too where the guess goes far. A few collinear magnetic orders are tried wherever a moment survives, and the relaxation keeps the starting symmetry unless such an order lowers it. All this is at 0 K, for perfectly ordered crystals, without zero-point energy, spin–orbit coupling or a Hubbard U. VASP gives the energies, forces and stresses, and our own optimiser moves the atoms and the cell, with the stress corrected for the finite cutoff.", "caveats": ["The ground state's runs didn't search the filling of the open d or f shell, so a state of lower energy, perhaps with a gap, may have been missed."]}, "structure": {"cell": {"a": 4.044, "c": 15.201}, "sites": [["Na", "4e", 0, 0, 0.1815], ["Ti", "4c", 0, 0.5, 0], ["As", "4e", 0, 0, 0.3815], ["O", "2a", 0, 0, 0]], "relaxed_in": "optB86b-vdW", "starting_structure": "a calculated one from the Materials Project", "before_relaxation": {"space_group": "I4/mmm", "cell": {"a": 4.07, "c": 15.477}, "sites": [["Na", "4e", 0, 0, 0.182], ["Ti", "4c", 0, 0.5, 0], ["As", "4e", 0, 0, 0.3825], ["O", "2a", 0, 0, 0]]}}, "values": {"volume_Å3_per_atom": 17.76, "density_g_per_cm3": 4.11, "formation_energy_eV_per_atom": -1.323, "band_gap_eV": 0.0, "magnetic_order": "ferromagnetic", "net_spin_moment_μB_per_formula_unit": 0.23, "largest_atomic_spin_moment_μB": 0.07}, "notes_on_the_results": {"notes": ["Relaxed Na₂Ti₂As₂O: space group I4/mmm, 7 atoms in the primitive cell, 17.76 Å³ per atom, 4.11 g/cm³", "Neighbours: Na has 1 O at 2.76 Å and 5 As (4 at 3.02 and 1 at 3.04 Å) [NaOAs₅ octahedron, angles 72 to 108°]. Ti has 2 O at 2.02 Å (180° apart), 4 As at 2.71 Å and 4 Ti at 2.86 Å [TiO₂As₄ octahedron, angles 83 to 97°]. As has 4 Ti at 2.71 Å and 5 Na (4 at 3.02 and 1 at 3.04 Å). O has 4 Ti at 2.02 Å and 2 Na at 2.76 Å. The shortest Na–Ti distance is 3.42 Å and Na–Na 3.54 Å.", "Formation energy: −1.323 eV per atom, from bcc Na (space group Im-3m), ω-Ti (space group P6/mmm; optB86b-vdW puts this form 11 meV per atom lower than hcp Ti), grey As (space group R-3m) and O₂ molecules.", "Magnetism: undecided, since no order with opposed spins was tried. The results here are for parallel spins, which make it ferromagnetic, with a net moment of 0.23 μB per formula unit (μ₀M = 0.021 T). The pairs that O bridges at over 140° are Ti–O–Ti at 4.04 Å (180°). The moments within atomic spheres, whose radii are about 0.4 of each atom's shortest bond and so grow with it, are Ti 0.07 μB. DFT often gives a metal weak moments that the real one lacks, so these may not be real.", "This is the lowest state found from two collinear starts. On the structure relaxed from parallel spins, rougher runs with fewer k-points give the states these energies in meV per Ti: parallel, 0; no moments, +0.5. With the full k-points, and relaxed only where that promised a gain, the best other state lies 0.6 meV per Ti higher.", "Band gap (optB86b-vdW): none, so it is a metal. The density of states at the Fermi level, averaged over about 0.1 eV, is 0.54 per eV per atom. Its spin polarisation is 3%, in favour of the minority spin."]}, "run_times": {"this_calculation": ["The learned potential PET-MAD, first guess at the structure, which DFT may not use (7 atoms): 23 s on 4 vCPUs (AMD EPYC).", "VASP, optB86b-vdW single point, 5 runs (7 atoms): from 35 s (243 k-points, light settings) to 92 s (400 k-points, spin-polarised) on 16 vCPUs (AMD EPYC), summing to 5.5 min.", "The learned potential PET-OMat, finite-difference Hessian to precondition DFT's relaxation (7 atoms): 10 s on 4 vCPUs (AMD EPYC).", "VASP, optB86b-vdW relaxation (7 atoms, 243 k-points, spin-polarised, 3 steps): 3.7 min on 16 vCPUs (AMD EPYC).", "VASP, optB86b-vdW single point with band energies (7 atoms, 400 k-points, bands at 111 k-points, spin-polarised): 2.4 min on 16 vCPUs (Intel Xeon).", "Together these used 3.1 vCPU-hours."]}}